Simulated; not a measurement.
{"formula": "Hf3Ge", "space_group": "P4_2/n", "property": "surface energy and work function", "of": {"face": "(0 0 1)", "termination": "Hf (out of HfGe), with Ge (out of HfGe) at 0.35 Å, Hf at 1.37 Å, 2 Hf at 1.51 Å, Hf at 1.65 Å, HfGe at 2.69 Å and HfGe at 3.04 Å beneath it as cut"}, "method": {"name": "r²SCAN on a slab", "program": "dft", "known_error": "In our r²SCAN tests, work functions were 0.2 eV too low on average and up to 0.7 (37 faces of 16 crystals), and five elements' mean surface energies within 21% of measurement; compounds' are untested."}, "notes": ["The surface stress is rough: in our test on one face of a metal, it went from 0.8 to 1.9 N/m with the mesh and the thickness.", "The cut isn't flat, but goes round some atoms.", "The cut breaks 30.1 Hf–Hf (3.06 to 3.42 Å) and 13.4 Hf–Ge (2.75 to 2.84 Å) bonds per nm², for the two new faces together.", "The slab is bare and stoichiometric. A learned potential (PET-OMat) chose its cut and starting positions, from which r²SCAN relaxed it. A reconstruction may have been missed, and no other thickness was tried.", "The values leave out spin–orbit coupling."], "values": {"surface_energy_J_per_m2": 2.0, "work_function_eV": 3.97, "tensile_surface_stress_averaged_over_directions_N_per_m": 1.3, "outer_atoms_move_out_from_slab_middle_A": {"Hf": -0.31}}, "structure": {"origin_choice": 2, "cell": {"a": 10.936, "c": 5.417}, "sites": [["Hf", "8g", 0.034, 0.5686, 0.2446], ["Hf", "8g", 0.1096, 0.2224, 0.0284], ["Hf", "8g", 0.1428, 0.6677, 0.7242], ["Ge", "8g", 0.0463, 0.2087, 0.5359]], "relaxed_in": "r²SCAN", "starting_structure": "a calculated one from the Materials Project", "slab": {"atoms": 64, "thickness_A": 10.8, "surface_cell": {"a": 10.94, "b": 10.94, "gamma": 90.0}}}, "ground_state": {"method": "r²SCAN", "program": "dft", "energy_above_hull_meV_per_atom": 19, "magnetic_order": "none"}, "notes_on_the_results": {"notes": ["Another cut of this face gives 1.97 J/m²."]}, "run_times": {"this_property": ["The learned potential PET-OMat, first guess at the structure, which DFT may not use (32 atoms): 13 s on 4 vCPUs (AMD EPYC).", "The learned potential PET-OMat, screening and relaxations of candidate slabs, 3 runs (at most 112 atoms): from 64 s (1 face) to 6.9 min (12 faces) on 16 vCPUs (AMD EPYC), summing to 9.7 min.", "r²SCAN relaxation in a fixed cell (64 atoms, 21 k-points, cell with vacuum, 6 steps): 8 s on one H100 GPU.", "r²SCAN relaxation in a fixed cell, 3 runs (cell with vacuum): from 76 s (32 atoms, 28 k-points, 5 steps) to 3.1 min (64 atoms, 16 k-points, 6 steps) on 16 vCPUs (AMD EPYC), summing to 7.1 min.", "r²SCAN single point, 4 runs: from 70 s (32 atoms, 300 k-points) to 2.2 min (64 atoms, 25 k-points, cell with vacuum) on 16 vCPUs (AMD EPYC), summing to 7.4 min.", "r²SCAN single point (32 atoms, 360 k-points): 7 s on one H100 GPU.", "r²SCAN single point, 2 runs (32 atoms): 2.4 min (50 k-points, cell with vacuum) and 3.9 min (300 k-points) on 4 vCPUs.", "Together these used 6.9 vCPU-hours and 14 s of an H100.", "These runs were for 4 cuts of its faces together."]}}